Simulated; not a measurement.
{"formula": "YGa2Al", "space_group": "Pnma", "property": "electric field gradients and quadrupole couplings", "method": {"name": "r²SCAN", "program": "dft", "known_error": "In our tests on 74 crystals, 83 quadrupole couplings of various elements lay typically 10% from the measured ones, and within 25% four times in five, though small ones can be far off."}, "notes": ["The gradients are for atoms at rest. Vzz is the tensor's principal value of largest size. A coupling is the size of eQVzz/h, for the isotope's tabulated quadrupole moment Q (Stone, IAEA, INDC(NDS)-0833, 2021). A site's number counts its element's sites in the structure's order."], "caution": "Some of these results are doubtful; see the notes after them.", "values": {"sites": {"Y1": {"Vzz_1e21_V_per_m2": 1.46, "asymmetry": 0.48}, "Y2": {"Vzz_1e21_V_per_m2": -0.75, "asymmetry": 0.28}, "Ga1": {"Vzz_1e21_V_per_m2": -1.62, "asymmetry": 0.87, "isotope": "69Ga", "quadrupole_coupling_size_MHz": 6.69, "highest_NQR_line_MHz": 3.74}, "Ga2": {"Vzz_1e21_V_per_m2": -1.91, "asymmetry": 0.97, "isotope": "69Ga", "quadrupole_coupling_size_MHz": 7.9, "highest_NQR_line_MHz": 4.53}, "Ga3": {"Vzz_1e21_V_per_m2": 1.23, "asymmetry": 0.62, "isotope": "69Ga", "quadrupole_coupling_size_MHz": 5.07, "highest_NQR_line_MHz": 2.69}, "Ga4": {"Vzz_1e21_V_per_m2": 1.59, "asymmetry": 0.32, "isotope": "69Ga", "quadrupole_coupling_size_MHz": 6.57, "highest_NQR_line_MHz": 3.34}, "Al1": {"Vzz_1e21_V_per_m2": -1.28, "asymmetry": 0.12, "Vzz_axis": "at 32° to its shortest bond (to Ga)", "isotope": "27Al", "quadrupole_coupling_size_MHz": 4.55, "highest_NQR_line_MHz": 1.36}, "Al2": {"Vzz_1e21_V_per_m2": -0.75, "asymmetry": 0.53, "Vzz_axis": "along c", "isotope": "27Al", "quadrupole_coupling_size_MHz": 2.67, "highest_NQR_line_MHz": 0.762}}}, "structure": {"cell": {"a": 13.803, "b": 4.169, "c": 10.907}, "sites": [["Y", "4c", 0.0506, 0.25, 0.2464], ["Y", "4c", 0.3009, 0.25, 0.46], ["Ga", "4c", 0.0398, 0.25, 0.9735], ["Ga", "4c", 0.1119, 0.25, 0.7714], ["Ga", "4c", 0.2953, 0.25, 0.7411], ["Ga", "4c", 0.3664, 0.25, 0.9473], ["Al", "4c", 0.0566, 0.25, 0.5492], ["Al", "4c", 0.2966, 0.25, 0.1662]], "relaxed_in": "r²SCAN", "starting_structure": "a calculated one from the Alexandria database"}, "ground_state": {"method": "r²SCAN", "program": "dft", "energy_above_hull_meV_per_atom": 5, "magnetic_order": "none"}, "notes_on_the_results": {"notes": ["By Löwdin's projections, Al1's p orbital along the axis of Vzz holds 0.77 electrons, and the two across it 0.66 each on average; Al2's p orbital along the axis of Vzz holds 0.72 electrons, and the two across it 0.67 each on average. These counts move charge from anions to cations, so they compare only between sites with like neighbours, and to about 0.03 electron. In our tests an imbalance of under 0.2 electron followed the gradient poorly.", "At Y1, Y2, Ga1, Ga2, Ga3 and Ga4, a coarser mesh of k-points may change the gradient by up to a quarter, or by 0.04 × 10²¹ V/m² where it is small.", "Where the asymmetry is near 1, Vzz's sign and axis say little."]}, "run_times": {"this_property": ["r²SCAN single point with electric field gradients, 2 runs (32 atoms): 21 s (168 k-points) and 22 s (84 k-points) on 16 vCPUs.", "r²SCAN single point (32 atoms, 144 k-points): 70 s on 16 vCPUs (Intel Xeon).", "Together these used 30 vCPU-minutes."]}}